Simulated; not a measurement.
{"formula": "ZrNb3", "space_group": "Immm", "property": "plasma frequency and Fermi velocity", "method": {"name": "r²SCAN", "program": "The DFT code and BoltzTraP2 26.3.1", "known_error": "In our tests on 28 metals, its plasma frequencies missed the measured ones by 13% in the median and were mostly too high, most of all in the magnets Fe and FeSn, at 1.7 and 2.6 times the measured."}, "notes": ["BoltzTraP2 interpolated the bands from 8685 irreducible k-points. The sums over the Fermi surface are at 300 K, without spin–orbit coupling. The plasma frequency is Drude's, unscreened. All electrons are taken to have one mean free path λ, which isn't calculated. Correlations that make electrons heavier are left out."], "values": {"plasma_frequency_eV": 6.56, "rms_fermi_velocity_1e5_m_per_s": 4.52, "resistivity_times_mean_free_path_1e-16_ohm_m2": 5.63, "lowest_plasma_frequency_eV": 6.18, "highest_plasma_frequency_eV": 7.18, "resistivity_times_mean_free_path_along_best_axis_1e-16_ohm_m2": 4.51, "resistivity_times_mean_free_path_along_worst_axis_1e-16_ohm_m2": 6.8}, "structure": {"cell": {"a": 3.357, "b": 4.88, "c": 9.347}, "sites": [["Zr", "2a", 0, 0, 0], ["Nb", "2c", 0.5, 0.5, 0], ["Nb", "4j", 0.5, 0, 0.263]], "relaxed_in": "r²SCAN", "starting_structure": "a calculated one, made by putting other elements into a structure from the Materials Project or the Crystallography Open Database and relaxing it with the learned potential PET-OMat"}, "ground_state": {"method": "r²SCAN", "program": "dft", "energy_above_hull_meV_per_atom": 72, "magnetic_order": "none"}, "notes_on_the_results": {"notes": ["The plasma frequency is 7.18 eV along a, 6.27 along b and 6.18 along c, with a root mean square of 6.56. On their own k-mesh, these sums have 1.54 states per eV and atom at the Fermi level.", "The resistivity times λ is 4.51 × 10⁻¹⁶ Ω m² along a, 6.10 along b and 6.80 along c, with a harmonic mean of 5.63."]}, "run_times": {"this_property": ["r²SCAN single point with band energies, 6 runs (4 atoms, 640 k-points): from 10 s (bands at 171 k-points) to 16 s (bands at 320 k-points) on 4 vCPUs (AMD EPYC), summing to 79 s.", "r²SCAN single point with band energies, 7 runs (4 atoms, 640 k-points): from 9 s (bands at 1,173 k-points) to 16 s (bands at 2,172 k-points) on 16 vCPUs (AMD EPYC), summing to 84 s.", "BoltzTraP2, band interpolation and Boltzmann transport, 4 runs (4 atoms, 6 bands): from 10 s (171 irreducible k-points) to 82 s (3,112 irreducible k-points) on 4 vCPUs (AMD EPYC), summing to 2.0 min.", "BoltzTraP2, band interpolation and Boltzmann transport (4 atoms, 6 bands, 8,685 irreducible k-points): 4.0 min on 32 vCPUs (AMD EPYC).", "Together these used 2.7 vCPU-hours."]}}